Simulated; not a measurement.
{"formula": "Sr5SeS4", "space_group": "C2/m", "property": "Seebeck coefficient against doping and temperature", "of": {"carriers": "holes"}, "method": {"name": "Boltzmann equation at a constant relaxation time, on HSE06's bands with spin–orbit coupling, as our own script fitted them to its levels and r²SCAN's", "program": "The DFT code and BoltzTraP2 26.3.1", "known_error": "In our only tests with gaps over 1 eV in r²SCAN, on three oxides and TiCoSb, whose gaps reach 2.2 eV, it fell short of all 14 measured coefficients, typically by a third. Our checks add no k-points between the lines that a note describes, so a value can occasionally be off by several times what they show, above all where many bands cross near an edge, as in a supercell."}, "notes": ["Each mass is that of one parabolic band with as many holes and the same conductivity or Seebeck coefficient.", "The values without an axis are for grains of all orientations side by side. In so low a symmetry the axes are the conductivity's principal ones, which are found anew at each doping and temperature.", "While one sign of carrier conducts, the coefficient depends on how the relaxation time changes with energy, and not on its length. The second set of values has scattering in proportion to the density of states, which in doped crystals missed measurements by more, nearly always falling short, and sometimes had the wrong sign.", "The highest power factor is sought among the dopings of 10¹⁷ to 10²¹ per cm³ that give the coefficient the carriers' own sign, and leave the Fermi level within 0.5 eV of the gap.", "Doping only moves the Fermi level in the static crystal's bands, which is crude at 10²¹ per cm³. Phonon drag and polarons are left out, and whether the crystal can be so doped or so heated isn't calculated.", "The remaining notes are on the crystal's structure and ground state.", "The gap in r²SCAN+rVV10 is typically 20 to 30% too narrow, by our tests."], "values": {"net_doping_per_cm3": [1e+18, 1e+19, 1e+20, 1e+21], "seebeck_coefficient_microvolt_per_K": {"300 K": [497, 305, 145, 50], "600 K": [619, 422, 236, 95], "900 K": [687, 490, 297, 132]}, "seebeck_coefficient_with_scattering_by_density_of_states_microvolt_per_K": {"300 K": [407, 217, 76, 14], "600 K": [525, 329, 150, 34], "900 K": [595, 397, 208, 59]}, "seebeck_coefficient_by_axis_microvolt_per_K": {"best conducting": {"300 K": [482, 290, 137, 52], "600 K": [614, 418, 235, 100], "900 K": [689, 492, 300, 138]}, "second": {"300 K": [505, 312, 147, 51], "600 K": [620, 423, 236, 94], "900 K": [686, 488, 295, 129]}, "third": {"300 K": [518, 325, 155, 44], "600 K": [625, 428, 236, 88], "900 K": [686, 488, 293, 126]}}, "conductivity_over_relaxation_time_1e18_per_ohm_m_s": {"300 K": [0.032, 0.32, 2.9, 20], "600 K": [0.026, 0.26, 2.5, 19], "900 K": [0.022, 0.22, 2.1, 17]}, "conductivity_over_relaxation_time_by_axis_1e18_per_ohm_m_s": {"best conducting": {"300 K": [0.046, 0.45, 3.7, 27], "600 K": [0.035, 0.34, 3.2, 25], "900 K": [0.029, 0.29, 2.8, 23]}, "second": {"300 K": [0.029, 0.29, 2.7, 20], "600 K": [0.024, 0.24, 2.3, 18], "900 K": [0.02, 0.2, 2.0, 16]}, "third": {"300 K": [0.021, 0.21, 2.2, 14], "600 K": [0.02, 0.2, 1.9, 14], "900 K": [0.017, 0.17, 1.6, 12]}}, "fermi_level_below_the_valence_band_top_eV": {"300 K": [-0.08, -0.02, 0.07, 0.24], "600 K": [-0.23, -0.11, 0.02, 0.22], "900 K": [-0.41, -0.23, -0.05, 0.19]}, "conductivity_mass_in_electron_masses": {"300 K": [0.88, 0.89, 0.98, 1.4], "600 K": [1.1, 1.1, 1.1, 1.5], "900 K": [1.3, 1.3, 1.3, 1.6]}, "seebeck_mass_in_electron_masses": {"300 K": [1.0, 1.1, 1.2, 1.7], "600 K": [1.3, 1.3, 1.4, 1.7], "900 K": [1.5, 1.5, 1.5, 1.7]}, "highest_power_factor_over_relaxation_time_1e10_W_per_m_K2_s": {"300 K": 6.2, "600 K": 18, "900 K": 31}, "doping_at_that_power_factor_per_cm3": {"300 K": 2e+20, "600 K": 5e+20, "900 K": 8e+20}, "seebeck_coefficient_at_that_power_factor_microvolt_per_K": {"300 K": 115, "600 K": 130, "900 K": 146}, "gap_of_these_bands_eV": 3.23}, "structure": {"cell": {"a": 14.216, "b": 4.285, "c": 10.502, "beta": 119.5}, "sites": [["Sr", "2a", 0, 0, 0], ["Sr", "4i", 0.2019, 0, 0.8045], ["Sr", "4i", 0.3969, 0, 0.6034], ["Se", "2c", 0, 0, 0.5], ["S", "4i", 0.2007, 0, 0.2981], ["S", "4i", 0.4008, 0, 0.0996]], "relaxed_in": "r²SCAN+rVV10", "starting_structure": "a calculated one from the Alexandria database"}, "ground_state": {"method": "r²SCAN+rVV10", "program": "dft", "energy_above_hull_meV_per_atom": 5, "magnetic_order": "none"}, "notes_on_the_results": {"notes": ["The bands are r²SCAN's, corrected by a fit to HSE06's own levels at 41 k-points. Near the edges the fit misses a point that is left out of it by about 2 meV, on average.", "The bands have a gap of 3.23 eV, against a gap of 2.72 eV in r²SCAN with spin–orbit coupling.", "Within 0.3 eV of their top, the valence bands have maxima at Γ (one valley), at Γ (one valley, 0.05 eV lower) and at Γ (one valley, 0.25 eV lower).", "The sums count the calculated bands' states within 1.2 eV of the band edges, with BoltzTraP2's limit on the Fermi function's argument (fd._FD_XMAX) set to 60. For the second set, our script finds the mean squared velocity at each energy in bins of 0.005 meV, on up to eight randomly shifted k-meshes.", "BoltzTraP2 interpolated the bands from 1,153 k-points that symmetry leaves distinct, and misses further points near the edges by about 1 meV. The crystal's lattice planes lie up to 9.1 Å apart, so each k-point near a band edge was put on a line of 12 across the zone, at right angles to those planes. As a check, the sums were repeated with lines of half as many, and with a Fourier series that is smoother from one line to the next, each time with other random shifts. That changes the given tables of Seebeck coefficients and conductivities by 2% or less, with a coefficient's size taken as at least 86 μV/K and at most 500."]}, "run_times": {"this_property": ["r²SCAN single point, 2 runs (10 atoms): 6 s (36 k-points) and 16 s (144 k-points) on 4 vCPUs (AMD EPYC).", "r²SCAN single point with band energies (10 atoms, 36 k-points, bands at 86 k-points): 8 s on 16 vCPUs (AMD EPYC).", "r²SCAN single point with band energies (10 atoms, 36 k-points, bands at 33 k-points): 13 s on 4 vCPUs (AMD EPYC).", "r²SCAN+SOC single point with band energies, 6 runs (10 atoms, 36 k-points): from 9 s (bands at 11 k-points) to 46 s (bands at 103 k-points) on 16 vCPUs (AMD EPYC), summing to 3.2 min.", "Gaussian-process model of a hybrid's correction to the bands, 3 runs: 1 to 2 s each on 4 vCPUs (AMD EPYC), summing to 5 s.", "HSE06+SOC single point with band energies, 2 runs (10 atoms, 24 k-points, light settings): 83 s (bands at 12 k-points) and 85 s (bands at 18 k-points) on 16 vCPUs (AMD EPYC).", "r²SCAN+SOC single point with band energies, 5 runs (10 atoms, 36 k-points): from 39 s (bands at 144 k-points) to 87 s (bands at 143 k-points) on 16 vCPUs (Intel Xeon), summing to 5.5 min.", "BoltzTraP2, band interpolation and Boltzmann transport, 3 runs (10 atoms, 12 bands): from 15 s to 15 s (both of those: 1,153 irreducible k-points) on 4 vCPUs (Intel Xeon), summing to 45 s.", "BoltzTraP2, band interpolation and search for valleys (10 atoms, 12 bands, 440 irreducible k-points): 5 s on 4 vCPUs (Intel Xeon).", "Together these used 3.2 vCPU-hours."]}}